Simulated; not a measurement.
{"material": "amorphous Mg₀.₆Sc₀.₄O₁.₂ on GaN", "family": "amorphous insulators on GaN and silicon carbide", "design": {"channel": "GaN", "host": "Mg", "guest": "Sc", "share": 0.4, "nitrogen": 0}, "what": "one cell of amorphous Mg₀.₆Sc₀.₄O₁.₂", "formula": "Mg33Sc22O66", "method": "Quenched from the melt with the learned potential PET-MAD, which also gave the vibrations, and relaxed with its cell in r²SCAN (our DFT code). The gap with vibrations is from one snapshot, so its difference from the gap at rest is noisy. A gap is at Γ. It passes over one filled level for every 20 anions, and up to as many empty ones that are spread over fewer than ten atoms. The optical permittivity is from r²SCAN in VASP.", "check_against_measurements": {"summary": "Barriers for holes were compared with 18 photoemission values from three groups, mostly of simple oxides on GaN. A change of insulator within one group's values was 0.63 eV off, against 1.03 eV for predicting no change, but among the metal oxides alone it was hardly better than predicting no change. Barriers for electrons failed the same check (1.6 eV off, no better than no change), and oxynitrides, the interface's own dipole and the other properties are unchecked.", "properties": {"barrier for holes": {"bar": "missed, with an error in a change of 0.63 eV, where 0.5 was allowed and predicting no change gives 1.03", "least_change_taken_as_resolved": "0.65 eV"}}, "failed": {"barrier for electrons": "an error in a change of 1.63 eV, against a bar of 0.50 and 1.60 for predicting no change"}}, "known_limit": "Against 12 measured cases on GaN and SiC, ten of this method's conduction edges were within about 0.8 eV, as often high as low. MgO's was about 3 eV too low, and that of an oxide of Al and Ti 1.5 eV too high. So a change in the barrier for electrons between insulators was no better than predicting none.", "caveats": ["By our own rule, a cell is partly crystallised if its cations' strongest Bragg peak is over half a perfect crystal's. Glassy ones have 0.15 to 0.4 of it, and some lie between.", "The hybrid's gaps of these glasses can miss those of real films by about 2 eV either way. Silica's is 9.9 eV against a measured 8.9 (Afanas'ev and Stesmans, 2000), and MgO's barriers on GaN are 2.3 eV for holes and 0.1 for electrons, against a measured 1.2 and 2.8 (Supardan and colleagues, 2019)."], "quench_ps": 13.8, "partly_crystallised": false, "density_g_cm3": 3.247, "optical_permittivity_zz": 3.436, "gap_ev": {"r2scan": 3.963, "hse06": 4.938, "dielectric_dependent_pbe0": 6.051, "dielectric_dependent_pbe0_with_vibrations": 5.923}, "cations": {"Mg": {"anions_around": 4.606, "median_bond_angstrom": 2.014}, "Sc": {"anions_around": 5.909, "median_bond_angstrom": 2.116}}, "largest_force_left_ev_angstrom": 0.03, "structure_from_learned_potential": {"lattice_angstrom": [[11.322, 0.0, 0.0], [0.0, 11.322, 0.0], [0.0, 0.0, 11.322]], "sites_fractional": [["O", 0.0832, 0.9509, 0.7749], ["Sc", 0.2933, 0.228, 0.8161], ["O", 0.8931, 0.0971, 0.7091], ["Sc", 0.8468, 0.2329, 0.502], ["Sc", 0.1319, 0.7732, 0.7238], ["Mg", 0.4756, 0.9841, 0.6894], ["Mg", 0.9058, 0.9133, 0.7616], ["O", 0.2769, 0.347, 0.2133], ["O", 0.3013, 0.177, 0.3893], ["O", 0.602, 0.3886, 0.7851], ["Mg", 0.2572, 0.3978, 0.0475], ["Mg", 0.6127, 0.7867, 0.2245], ["Sc", 0.6895, 0.5963, 0.4039], ["Sc", 0.886, 0.7263, 0.5521], ["O", 0.2451, 0.6319, 0.7136], ["O", 0.4345, 0.0189, 0.5242], ["Mg", 0.867, 0.1312, 0.8777], ["O", 0.0208, 0.3522, 0.2273], ["Mg", 0.7222, 0.5773, 0.0925], ["Sc", 0.0639, 0.085, 0.6486], ["O", 0.2515, 0.8146, 0.101], ["Mg", 0.7477, 0.4418, 0.6836], ["Mg", 0.8905, 0.993, 0.087], ["Sc", 0.6575, 0.0041, 0.9175], ["Mg", 0.4642, 0.1673, 0.0583], ["O", 0.2624, 0.0821, 0.931], ["Mg", 0.1615, 0.2509, 0.4761], ["Sc", 0.691, 0.0748, 0.2432], ["O", 0.8902, 0.8426, 0.4087], ["O", 0.6814, 0.2265, 0.5956], ["Sc", 0.6665, 0.75, 0.6908], ["O", 0.8746, 0.5581, 0.433], ["Mg", 0.0992, 0.0703, 0.9051], ["O", 0.6154, 0.7155, 0.0642], ["O", 0.5101, 0.8206, 0.6377], ["O", 0.225, 0.1485, 0.6061], ["O", 0.8414, 0.9585, 0.9153], ["Mg", 0.2024, 0.928, 0.2309], ["O", 0.4306, 0.1593, 0.7278], ["O", 0.3153, 0.9001, 0.3659], ["O", 0.1071, 0.6859, 0.8955], ["O", 0.8574, 0.641, 0.98], ["Mg", 0.7291, 0.8932, 0.4495], ["Mg", 0.1975, 0.5176, 0.8318], ["Mg", 0.1394, 0.8068, 0.4546], ["Mg", 0.2593, 0.9922, 0.5162], ["O", 0.8097, 0.4293, 0.1378], ["Sc", 0.4638, 0.4533, 0.9066], ["O", 0.0859, 0.9597, 0.5139], ["O", 0.5421, 0.191, 0.3457], ["O", 0.5083, 0.6099, 0.7855], ["O", 0.0504, 0.502, 0.7234], ["Mg", 0.9858, 0.4475, 0.0758], ["O", 0.6337, 0.4789, 0.5483], ["Mg", 0.4024, 0.3126, 0.3348], ["Mg", 0.924, 0.7467, 0.2687], ["Sc", 0.9686, 0.0121, 0.3817], ["O", 0.792, 0.6113, 0.695], ["O", 0.2585, 0.5901, 0.3464], ["O", 0.6015, 0.4473, 0.0356], ["O", 0.3843, 0.2971, 0.9698], ["O", 0.3244, 0.5452, 0.9753], ["O", 0.1033, 0.0725, 0.2449], ["Mg", 0.9892, 0.4873, 0.5512], ["Mg", 0.8835, 0.4352, 0.2994], ["O", 0.521, 0.7024, 0.348], ["O", 0.7011, 0.7282, 0.506], ["O", 0.1025, 0.2058, 0.7916], ["O", 0.959, 0.7544, 0.7229], ["O", 0.7869, 0.877, 0.6337], ["O", 0.9764, 0.1314, 0.0117], ["Sc", 0.0009, 0.3513, 0.7892], ["O", 0.3417, 0.4034, 0.7628], ["O", 0.538, 0.4373, 0.3118], ["O", 0.7085, 0.1899, 0.8957], ["Mg", 0.9895, 0.1898, 0.1772], ["Mg", 0.1524, 0.4535, 0.2912], ["O", 0.0927, 0.8082, 0.2935], ["O", 0.9237, 0.8277, 0.1113], ["Mg", 0.2391, 0.1744, 0.2275], ["O", 0.7551, 0.6676, 0.2482], ["O", 0.0687, 0.5861, 0.1597], ["O", 0.3612, 0.0617, 0.169], ["O", 0.6633, 0.8189, 0.8588], ["Sc", 0.9221, 0.6034, 0.8156], ["Mg", 0.4277, 0.5644, 0.3639], ["Mg", 0.7498, 0.0478, 0.6271], ["O", 0.4338, 0.3476, 0.5166], ["Sc", 0.6062, 0.3234, 0.46], ["Mg", 0.3877, 0.7228, 0.7124], ["Mg", 0.1946, 0.6921, 0.2233], ["Mg", 0.016, 0.7053, 0.0398], ["O", 0.4961, 0.0255, 0.9654], ["O", 0.8543, 0.4201, 0.857], ["O", 0.0083, 0.1731, 0.4756], ["Sc", 0.4314, 0.8012, 0.475], ["Mg", 0.5279, 0.7285, 0.9179], ["O", 0.4045, 0.6074, 0.5393], ["O", 0.628, 0.0333, 0.7432], ["Mg", 0.7149, 0.3606, 0.9352], ["O", 0.1062, 0.4075, 0.9485], ["O", 0.7636, 0.3244, 0.3633], ["Sc", 0.4403, 0.041, 0.3426], ["Sc", 0.3463, 0.9499, 0.0005], ["O", 0.3742, 0.81, 0.8786], ["Mg", 0.2654, 0.7065, 0.9666], ["Sc", 0.4764, 0.479, 0.6467], ["O", 0.8661, 0.0837, 0.235], ["O", 0.5973, 0.9372, 0.3288], ["Sc", 0.2227, 0.5737, 0.5395], ["Sc", 0.6505, 0.3558, 0.192], ["O", 0.0714, 0.6713, 0.5379], ["O", 0.6229, 0.1989, 0.129], ["Mg", 0.3857, 0.187, 0.5589], ["Sc", 0.7707, 0.8008, 0.0089], ["Sc", 0.5982, 0.2112, 0.7523], ["O", 0.7065, 0.95, 0.1047], ["O", 0.1368, 0.4236, 0.4739], ["O", 0.8949, 0.3574, 0.6206], ["O", 0.7928, 0.06, 0.4571], ["O", 0.2717, 0.8208, 0.5847]]}, "structure_after_r2scan": {"lattice_angstrom": [[11.596, 0.33, -0.194], [0.33, 11.276, -0.164], [-0.194, -0.164, 11.148]], "sites_fractional": [["O", 0.0825, 0.9497, 0.7703], ["Sc", 0.2936, 0.2263, 0.8122], ["O", 0.8982, 0.1035, 0.7038], ["Sc", 0.8463, 0.2392, 0.4927], ["Sc", 0.1222, 0.7675, 0.726], ["Mg", 0.4813, 0.9825, 0.7001], ["Mg", 0.9122, 0.9193, 0.7549], ["O", 0.2606, 0.3406, 0.2163], ["O", 0.3014, 0.1704, 0.3905], ["O", 0.5929, 0.3857, 0.786], ["Mg", 0.2488, 0.3944, 0.0505], ["Mg", 0.6027, 0.757, 0.2419], ["Sc", 0.6887, 0.5833, 0.4324], ["Sc", 0.896, 0.7308, 0.535], ["O", 0.2415, 0.6303, 0.7181], ["O", 0.4403, 0.0057, 0.5284], ["Mg", 0.8643, 0.1334, 0.8734], ["O", 0.0071, 0.368, 0.2337], ["Mg", 0.7233, 0.5714, 0.0781], ["Sc", 0.0661, 0.0873, 0.6451], ["O", 0.2674, 0.8156, 0.1038], ["Mg", 0.7407, 0.434, 0.6875], ["Mg", 0.896, 0.0014, 0.0809], ["Sc", 0.6624, 0.0114, 0.9159], ["Mg", 0.4666, 0.1684, 0.0609], ["O", 0.264, 0.0816, 0.9302], ["Mg", 0.1598, 0.2454, 0.4723], ["Sc", 0.6959, 0.0845, 0.2441], ["O", 0.8984, 0.8394, 0.3909], ["O", 0.6901, 0.2327, 0.5982], ["Sc", 0.6832, 0.7789, 0.6815], ["O", 0.8779, 0.5634, 0.4435], ["Mg", 0.1035, 0.0756, 0.9031], ["O", 0.6321, 0.7261, 0.0718], ["O", 0.5128, 0.81, 0.6551], ["O", 0.2283, 0.1468, 0.609], ["O", 0.8448, 0.9606, 0.908], ["Mg", 0.2142, 0.9289, 0.2309], ["O", 0.4354, 0.1585, 0.7305], ["O", 0.3258, 0.8965, 0.3662], ["O", 0.1164, 0.6972, 0.8983], ["O", 0.8622, 0.6387, 0.9832], ["Mg", 0.741, 0.8999, 0.4322], ["Mg", 0.187, 0.5219, 0.8373], ["Mg", 0.1553, 0.8063, 0.457], ["Mg", 0.2655, 0.9929, 0.515], ["O", 0.8085, 0.4112, 0.1054], ["Sc", 0.4498, 0.454, 0.916], ["O", 0.0943, 0.9635, 0.5065], ["O", 0.5397, 0.1735, 0.3603], ["O", 0.4838, 0.5967, 0.8078], ["O", 0.0395, 0.5052, 0.7272], ["Mg", 0.9765, 0.455, 0.0754], ["O", 0.6223, 0.475, 0.5535], ["Mg", 0.3939, 0.3024, 0.3364], ["Mg", 0.9686, 0.7475, 0.2607], ["Sc", 0.9783, 0.0147, 0.3692], ["O", 0.7688, 0.6143, 0.6954], ["O", 0.2547, 0.5862, 0.351], ["O", 0.5935, 0.4595, 0.0323], ["O", 0.3778, 0.2951, 0.974], ["O", 0.3091, 0.5423, 0.9917], ["O", 0.1065, 0.076, 0.2403], ["Mg", 0.9907, 0.4775, 0.5526], ["Mg", 0.8592, 0.4513, 0.2884], ["O", 0.5144, 0.6902, 0.3637], ["O", 0.7075, 0.7424, 0.4915], ["O", 0.1051, 0.209, 0.7887], ["O", 0.9504, 0.7489, 0.7229], ["O", 0.8015, 0.8888, 0.6175], ["O", 0.9783, 0.1372, 0.0063], ["Sc", 0.9971, 0.3526, 0.7924], ["O", 0.3314, 0.4004, 0.7656], ["O", 0.513, 0.4189, 0.3119], ["O", 0.7067, 0.1906, 0.8971], ["Mg", 0.9854, 0.203, 0.1758], ["Mg", 0.1415, 0.4567, 0.2962], ["O", 0.1124, 0.8171, 0.2923], ["O", 0.9264, 0.8315, 0.1127], ["Mg", 0.2398, 0.1688, 0.2229], ["O", 0.7162, 0.576, 0.2555], ["O", 0.0578, 0.6022, 0.1702], ["O", 0.3695, 0.0595, 0.1688], ["O", 0.6693, 0.82, 0.8614], ["Sc", 0.9016, 0.6024, 0.8075], ["Mg", 0.4229, 0.5569, 0.3755], ["Mg", 0.7552, 0.0591, 0.6169], ["O", 0.4345, 0.3394, 0.525], ["Sc", 0.598, 0.3163, 0.4582], ["Mg", 0.3827, 0.7194, 0.7175], ["Mg", 0.2077, 0.6895, 0.2168], ["Mg", 0.0169, 0.7061, 0.0306], ["O", 0.4997, 0.0269, 0.9564], ["O", 0.843, 0.418, 0.8468], ["O", 0.0076, 0.1751, 0.4705], ["Sc", 0.431, 0.7981, 0.4894], ["Mg", 0.5401, 0.7296, 0.9139], ["O", 0.3984, 0.6028, 0.5504], ["O", 0.6376, 0.0295, 0.7317], ["Mg", 0.7184, 0.3607, 0.9444], ["O", 0.0957, 0.4144, 0.952], ["O", 0.7516, 0.3372, 0.361], ["Sc", 0.4511, 0.0264, 0.3421], ["Sc", 0.3568, 0.9524, 0.0017], ["O", 0.3822, 0.81, 0.8835], ["Mg", 0.2763, 0.7105, 0.9637], ["Sc", 0.4718, 0.4721, 0.659], ["O", 0.8717, 0.0968, 0.2312], ["O", 0.6088, 0.9286, 0.3112], ["Sc", 0.2233, 0.5682, 0.5435], ["Sc", 0.64, 0.3799, 0.1925], ["O", 0.0788, 0.6826, 0.5387], ["O", 0.6133, 0.2145, 0.1418], ["Mg", 0.3864, 0.1808, 0.5589], ["Sc", 0.7737, 0.8095, 0.0147], ["Sc", 0.5977, 0.2116, 0.749], ["O", 0.7187, 0.9728, 0.0941], ["O", 0.1384, 0.421, 0.4784], ["O", 0.8948, 0.3588, 0.6161], ["O", 0.7924, 0.0666, 0.4416], ["O", 0.2791, 0.8218, 0.5892]]}, "run_times": ["r²SCAN and HSE06 on the channel's crystal in our DFT code (4 atoms): 11 s on 16 vCPUs (Intel Xeon).", "melt, quench and vibrations of the glass with PET-MAD, 6 runs (121 atoms): 1,260 to 1,463 s each on 4 vCPUs (Intel Xeon).", "r²SCAN relaxation of the glass in our DFT code, 6 runs (121 atoms): 121 to 938 s each on 16 vCPUs (AMD EPYC).", "levels of the glass in our DFT code, once with HSE06 and twice with dielectric-dependent PBE0, 6 runs (121 atoms): 305 to 726 s each on 16 vCPUs (AMD EPYC, Intel Xeon).", "melt and quench of the insulator on the channel with PET-MAD, 10 runs (298 atoms): 990 to 1,847 s each on 16 vCPUs (AMD EPYC, Intel Xeon).", "r²SCAN relaxation of the stack in our DFT code, 10 runs (388 atoms): 405 to 812 s each on 16 vCPUs (AMD EPYC, Intel Xeon)."]}